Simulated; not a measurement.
{"formula": "LaRu4As12", "space_group": "Im-3", "property": "surface energy and work function", "of": {"face": "(1 1 0)", "terminations": ["half a plane of As, with Ru2As2 at 0.90 Å beneath it as cut", "half a plane of As, with As at 0.91 Å beneath it as cut"]}, "method": {"name": "r²SCAN on a slab", "program": "dft", "known_error": "In our r²SCAN tests, work functions were 0.2 eV too low on average and up to 0.7 (37 faces of 16 crystals), and five elements' mean surface energies within 21% of measurement; compounds' are untested."}, "notes": ["The surface stress is rough: in our test on one face of a metal, it went from 0.8 to 1.9 N/m with the mesh and the thickness.", "The cut leaves half of one plane on each side, and a face that ends in a whole plane can have very different values.", "The cut breaks 7.7 Ru–As (2.46 Å), 5.8 As–As (2.56 Å) and 3.9 La–As (3.26 Å) bonds per nm², for the two new faces together.", "The slab's two sides differ, so its energy and stress are their means, and any pair of numbers is in the order of the terminations.", "The slab is bare and stoichiometric. A learned potential (PET-OMat) chose its cut and starting positions, from which r²SCAN relaxed it, with its middle held. A reconstruction may have been missed, and no other thickness was tried."], "values": {"mean_surface_energy_J_per_m2": 1.32, "work_function_eV": [4.79, 4.98], "mean_tensile_surface_stress_averaged_over_directions_N_per_m": 0.1, "outer_atoms_move_out_from_slab_middle_A": [{"As": {"least": -0.13, "greatest": -0.02}}, {"As": -0.01}]}, "structure": {"cell": {"a": 8.545}, "sites": [["La", "2a", 0, 0, 0], ["Ru", "8c", 0.25, 0.25, 0.25], ["As", "24g", 0, 0.15, 0.3502]], "relaxed_in": "r²SCAN", "starting_structure": "a calculated one from the Open Quantum Materials Database", "slab": {"atoms": 68, "thickness_A": 12.1, "surface_cell": {"a": 7.4, "b": 14.17, "gamma": 100.0}}}, "ground_state": {"method": "r²SCAN", "program": "dft", "energy_above_hull_meV_per_atom": 0, "magnetic_order": "none"}, "notes_on_the_results": {"notes": ["Another cut of this face gives 1.28 J/m², as the mean of its two sides."]}, "run_times": {"this_property": ["The learned potential PET-OMat, first guess at the structure, which DFT may not use (17 atoms): 11 s on 4 vCPUs (AMD EPYC).", "The learned potential PET-OMat, screening and relaxations of candidate slabs, 3 runs (at most 112 atoms): from 95 s (1 face) to 3.1 min (7 faces) on 16 vCPUs (AMD EPYC), summing to 6.3 min.", "r²SCAN relaxation in a fixed cell, 5 runs (cell with vacuum): from 65 s (34 atoms, 25 k-points, 7 steps) to 5.8 min (68 atoms, 15 k-points, 7 steps) on 16 vCPUs, summing to 14 min.", "r²SCAN single point, 9 runs: from 61 s (34 atoms, 64 k-points, cell with vacuum) to 3.9 min (68 atoms, 32 k-points, cell with vacuum) on 16 vCPUs, summing to 19 min.", "Together these used 10 vCPU-hours.", "These runs were for 5 cuts of its faces together."]}}